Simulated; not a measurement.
{"subject": "Diffusion of one Ir adatom at a B step (with a triangular microfacet), with Ta in every second site of its edge, of Ir(111)", "series": ["Ir adatoms at a B step (with a triangular microfacet) of Ir(111), with a solute in its edge, in which the solute changes"], "substrate": "The cell has Ir₉₄Ta₂ and one adatom, in 10.84 × 12.72 Å at 90°, and is 24.9 Å high. It was cut from the fcc crystal (a = 3.834 Å in r²SCAN+rVV10), with close-packed rows along x, and its lowest 48 atoms are held. The slab is the vicinal (3 3 2) face, whose straight steps have no kinks and lie only five or six rows apart. The added element's arrangement is a chosen model, and wasn't compared with others, such as mixed, clustered or misfitted ones. The clean slab was relaxed in each semilocal method, also from one random shake, which found nothing lower by over 0.02 eV. No other reconstruction was tried, whatever the real face does.", "method": {"r²SCAN+rVV10": "Plane-wave PAW in the DFT code, with a cutoff of 570 eV (the middle of a smooth one), 3 × 3 k-points centred on Γ, Gaussian smearing of 0.15 eV extrapolated to zero, and a dipole correction. Spin is collinear, with a free moment. Each site and saddle is converged to 0.03 eV/Å on DFT's own forces, and each saddle's DFT curvature along its path is negative or nearly zero, unless a doubt says otherwise. Forces had an SCF tolerance of 1e-6 eV an atom, which is looser than the default. Each energy had the default, and the program's search for lower electronic states.", "PBEsol": "Converged in the same way at its own lattice constant (-0.1%), with a cutoff of 420 eV. Its points began at r²SCAN+rVV10's, and it had no search of its own for other sites or paths.", "RPBE": "Converged in the same way at its own lattice constant (+1.4%), with a cutoff of 420 eV. Its points began at r²SCAN+rVV10's, and it had no search of its own for other sites or paths.", "search": "The learned potential PET-MAD-S v1.6.0, corrected to this case's 43 r²SCAN+rVV10 points, proposed the structures. From 23 unlike places it found 10 sites and traced 9 paths between sites, and 6 exchanges with one surface atom, of which DFT followed the lowest if it came within about 0.6 eV of the hops. Every energy here is DFT's, but which sites a saddle joins, and the stability of each point in other directions, rest on that corrected potential.", "left_out": "The energies have no zero-point or thermal part, and no spin–orbit coupling. The cell is neutral, and the surface has no defects but those named."}, "known_errors": ["Against 5 measured barriers along steps, r²SCAN+rVV10's median error is 35% (0.27 eV), and against 10 measured Ehrlich–Schwoebel barriers it is 0.15 eV (120% of their mean size), with 0.68 eV the worst. PBEsol's are 39% and 136%, and RPBE's 30% and 98%. Always guessing the median measured value would err by 18% and 0.05 eV (44%), so both miss our marks. It was noticed afterwards that one measured descent probably counts from a trap at the step's brink. Counted so, r²SCAN+rVV10's median error falls to 0.10 eV (85%), which still misses. Real steps have kinks, at which descent can be easier. On flat faces, mostly of metals, r²SCAN+rVV10's barriers have a median error of 26% against 87 measurements, which misses our mark of 20%.", "Against 26 measured adsorption energies of metal atoms, nearly all on metals, r²SCAN+rVV10's median error is 26% (0.53 eV; always guessing the measured median gives 15%), and it binds too strongly in 21. That misses our mark of 10%.", "A harder search from other starts, begun on another potential, was made for 7 random cases of this sort (1 slower one had not ended, and may do worse). It changed none of 27 barriers by over 0.03 eV, and 1 more had a value in only one of the searches. Rearranged structures are only met by chance, and it met one over 0.1 eV below the usual search's lowest in none of those cases.", "In 4 random cases at steps, one more layer with a finer k-mesh and more vacuum changed barriers by a mean of 0.02 eV (4% of their mean size) and at most 0.05 eV, and adsorption energies by a mean of 0.01 eV (1% or less of their mean size) and at most 0.01 eV. It changed one case's Ehrlich–Schwoebel barriers by more, from +0.09 to -0.06 eV by a hop, and from -0.07 to -0.16 by exchange. Wider terraces weren't tried. "], "meanings": "An adsorption energy is from the clean slab and the free atom, and is negative where the atom binds. The terrace's hop runs along the step, between the first and second rows behind the edge's own. A barrier for descending counts from the lowest site at the brink, or from the terrace's if the brink has none. An Ehrlich–Schwoebel barrier is the descent's saddle less that of the terrace's hop. In an exchange the adatom takes the place of an atom of the edge, and pushes it out to the step's foot. Exchange on the terrace and along the foot isn't covered, though on some (100) faces it is the terrace's easier move.", "doubts": ["Some of these results are doubtful; see the notes after them."], "energies_eV": {"barrier for hopping on the terrace": {"PBEsol": 0.466}, "barrier for hopping along the step's foot": {"r²SCAN+rVV10": 1.141, "PBEsol": 1.134, "RPBE": 0.994}, "barrier for descending by a hop": {"r²SCAN+rVV10": 0.442, "PBEsol": 0.485, "RPBE": 0.426}, "Ehrlich–Schwoebel barrier, by a hop": {"r²SCAN+rVV10": -0.585, "PBEsol": -0.602, "RPBE": -0.674}, "barrier for descending by exchange": {"r²SCAN+rVV10": 0.436, "PBEsol": 0.409, "RPBE": 0.548}, "Ehrlich–Schwoebel barrier, by exchange": {"r²SCAN+rVV10": -0.592, "PBEsol": -0.678, "RPBE": -0.552}, "energy at the step's foot, from the terrace": {"r²SCAN+rVV10": -1.313, "PBEsol": -1.377}, "adsorption energy at the step's foot": {"r²SCAN+rVV10": -6.871, "PBEsol": -7.62, "RPBE": -5.943}}, "agreement_between_methods": ["The barrier for hopping along the step's foot spans 0.147 eV among these 3 methods, or 13% of their mean size.", "The adsorption energy at the step's foot spans 1.677 eV among these 3 methods, or 25% of their mean size.", "Of descent by a hop and descent by exchange, descent by a hop is lower in RPBE, while descent by exchange is lower in PBEsol, while the two lie within 0.02 eV in r²SCAN+rVV10.", "They agree on the sign of each energy that more than one of them gives."], "rates_per_second": {"about": "At 25, 100, 250 and 400 °C, for crossing one copy of that saddle from the site that its barrier counts from, by transition-state theory with no tunnelling or recrossing. Every method takes r²SCAN+rVV10's prefactors, which treat the adatom alone, on a held slab, as a quantum harmonic oscillator. The prefactors haven't been checked against measurements, and an error of 0.1 eV in a barrier changes a rate 49-fold at 25 °C and 5.6-fold at 400 °C.", "hopping on the terrace": {"prefactor": "2.6e12, 2.6e12, 2.6e12, 2.6e12 (from vibrations of 2.8, 2.9 and 5.0 THz at the site, and 3.1 and 5.0 THz across the saddle)", "r²SCAN+rVV10": "6.7e4, 2.2e6, 1.2e8, 1.1e9", "PBEsol": "3.4e4, 1.3e6, 8.4e7, 8.4e8", "RPBE": "5.1e4, 1.8e6, 1.0e8, 9.9e8", "fastest_over_slowest": "1.9, 1.7, 1.5, 1.3"}, "hopping along the step's foot": {"prefactor": "1.5e12, 1.5e12, 1.5e12, 1.5e12 (from vibrations of 1.8, 2.8 and 4.7 THz at the site, and 3.8 and 4.2 THz across the saddle)", "r²SCAN+rVV10": "7.8e-8, 5.8e-4, 1.5e1, 4.3e3", "PBEsol": "1.0e-7, 7.3e-4, 1.8e1, 4.9e3", "RPBE": "2.4e-5, 5.7e-2, 4.0e2, 5.4e4", "fastest_over_slowest": "3.1e2, 97, 26, 13"}, "descending by a hop": {"prefactor": "1.9e12, 1.9e12, 1.9e12, 1.9e12 (from vibrations of 2.0, 3.0 and 5.4 THz at the site, and 3.1 and 5.3 THz across the saddle)", "r²SCAN+rVV10": "6.5e4, 2.1e6, 1.1e8, 9.5e8", "PBEsol": "1.2e4, 5.4e5, 4.1e7, 4.5e8", "RPBE": "1.2e5, 3.4e6, 1.5e8, 1.2e9", "fastest_over_slowest": "9.9, 6.3, 3.7, 2.8"}, "descending by exchange": {"prefactor": "2.6e12, 2.6e12, 2.6e12, 2.6e12 (assumed to be that for hopping on the terrace, so these rates may be tenfold off or more)", "r²SCAN+rVV10": "1.1e5, 3.3e6, 1.6e8, 1.4e9", "PBEsol": "3.2e5, 7.7e6, 3.0e8, 2.2e9", "RPBE": "1.4e3, 1.0e5, 1.4e7, 2.0e8", "fastest_over_slowest": "2.2e2, 75, 22, 11"}}, "sites_and_saddles_in_r²SCAN+rVV10": {"terrace site": {"nearest_neighbours_A": "1 Ir at 2.42, 2 Ir at 2.46", "distance_beyond_the_edge's_row_A": -3.05, "height_over_the_edge's_row_A": 1.91, "most_displaced_atom_of_the_slab": "Ir, by 0.16 Å", "adatom's_Bader_charge_e": -0.1, "adatom's_Hirshfeld_moment_muB": 0.89, "cell's_moment_muB": 2.05, "change_in_the_work_function_eV": -0.32, "atoms_around_the_adatom_A": "Ir 0.00 0.00 0.00; Ir 0.00 -1.34 -2.02; Ir -1.44 1.17 -1.61; Ir 1.44 1.17 -1.61; Ir 0.00 3.38 -1.32; Ir -2.74 -1.17 -2.13; Ir 2.74 -1.17 -2.13"}, "saddle on the terrace": {"nearest_neighbours_A": "1 Ir at 2.40, 1 Ir at 2.41", "distance_beyond_the_edge's_row_A": -3.43, "height_over_the_edge's_row_A": 1.95, "most_displaced_atom_of_the_slab": "Ir, by 0.16 Å", "adatom's_Bader_charge_e": -0.07, "adatom's_Hirshfeld_moment_muB": 1.23, "cell's_moment_muB": 2.5, "change_in_the_work_function_eV": -0.34, "adatom's_rough_share_of_the_motion_along_the_path": 0.93, "atoms_around_the_adatom_A": "Ir 0.00 0.00 0.00; Ir 0.76 -0.88 -2.10; Ir -0.74 1.62 -1.62; Ir 2.02 1.47 -1.62; Ir -2.03 -0.83 -2.03; Ir -0.68 -3.11 -2.51; Ta 0.68 3.79 -1.30; Ir -3.40 1.50 -1.69; Ir 3.43 -0.84 -2.10; Ir -0.68 0.36 -4.10"}, "site at the brink": {"energy_over_the_terrace_site_eV": -0.578, "nearest_neighbours_A": "1 Ta at 2.39, 1 Ir at 2.47", "distance_beyond_the_edge's_row_A": -0.47, "height_over_the_edge's_row_A": 1.97, "most_displaced_atom_of_the_slab": "Ta, by 0.15 Å", "adatom's_Bader_charge_e": -0.47, "adatom's_Hirshfeld_moment_muB": 0.0, "change_in_the_work_function_eV": -0.23, "atoms_around_the_adatom_A": "Ir 0.00 0.00 0.00; Ta -1.42 0.84 -1.73; Ir 1.46 0.80 -1.82; Ir 0.06 -1.47 -2.15; Ir -2.71 -1.43 -2.23; Ir 2.75 -1.45 -2.23"}, "saddle of the descent by a hop": {"energy_over_the_terrace_site_eV": -0.136, "nearest_neighbours_A": "1 Ta at 2.37, 1 Ir at 2.38", "distance_beyond_the_edge's_row_A": 1.52, "height_over_the_edge's_row_A": 1.32, "most_displaced_atom_of_the_slab": "Ta, by 0.15 Å", "adatom's_Bader_charge_e": -0.51, "adatom's_Hirshfeld_moment_muB": -0.29, "change_in_the_work_function_eV": 0.01, "adatom's_rough_share_of_the_motion_along_the_path": 0.99, "atoms_around_the_adatom_A": "Ir 0.00 0.00 0.00; Ta -1.49 -1.16 -1.44; Ir 1.36 -1.22 -1.52; Ir -0.05 0.04 -3.46; Ir -0.03 -3.50 -1.93; Ir 1.30 2.35 -3.15; Ir -1.41 2.35 -3.14"}, "saddle of the descent by exchange": {"energy_over_the_terrace_site_eV": -0.143, "nearest_neighbours_A": "1 Ta at 2.38, 2 Ir at 2.50", "distance_beyond_the_edge's_row_A": -0.95, "height_over_the_edge's_row_A": 1.55, "most_displaced_atom_of_the_slab": "Ta, by 0.76 Å", "adatom's_Bader_charge_e": -0.45, "adatom's_Hirshfeld_moment_muB": 0.12, "cell's_moment_muB": 0.26, "change_in_the_work_function_eV": -0.13, "adatom's_rough_share_of_the_motion_along_the_path": 0.32, "atoms_around_the_adatom_A": "Ir 0.00 0.00 0.00; Ta 0.00 1.99 -1.30; Ir 1.46 -1.09 -1.70; Ir -1.47 -1.09 -1.70; Ir 2.63 1.22 -1.34; Ir -2.64 1.22 -1.34; Ir 0.00 0.19 -3.61; Ir 0.00 -3.31 -2.14"}, "site at the step's foot": {"energy_over_the_terrace_site_eV": -1.313, "nearest_neighbours_A": "1 Ta at 2.52, 1 Ir at 2.56, 1 Ir at 2.59, 1 Ir at 2.71", "distance_beyond_the_edge's_row_A": 2.28, "height_over_the_edge's_row_A": 0.03, "most_displaced_atom_of_the_slab": "Ta, by 0.16 Å", "adatom's_Bader_charge_e": -0.39, "adatom's_Hirshfeld_moment_muB": 0.06, "cell's_moment_muB": 0.96, "change_in_the_work_function_eV": 0.03, "atoms_around_the_adatom_A": "Ir 0.00 0.00 0.00; Ta -1.39 -2.07 -0.36; Ir 0.01 -0.93 -2.38; Ir 1.37 -2.16 -0.41; Ir -1.35 1.36 -1.92; Ir 1.36 1.38 -1.98; Ir 2.74 -0.91 -2.30; Ir -2.73 -0.93 -2.30; Ir 0.01 3.68 -1.58"}, "saddle along the step's foot": {"energy_over_the_terrace_site_eV": -0.173, "nearest_neighbours_A": "1 Ta at 2.36, 1 Ir at 2.50", "distance_beyond_the_edge's_row_A": 2.23, "height_over_the_edge's_row_A": -0.0, "most_displaced_atom_of_the_slab": "Ta, by 0.22 Å", "adatom's_Bader_charge_e": -0.38, "adatom's_Hirshfeld_moment_muB": 0.0, "change_in_the_work_function_eV": -0.01, "adatom's_rough_share_of_the_motion_along_the_path": 0.92, "atoms_around_the_adatom_A": "Ir 0.00 0.00 0.00; Ta 0.00 -2.35 -0.24; Ir 0.00 1.48 -2.01; Ir -1.36 -0.86 -2.24; Ir 1.36 -0.87 -2.24; Ir -2.70 -2.20 -0.36; Ir 2.70 -2.20 -0.36; Ir 2.72 1.43 -1.97; Ir -2.72 1.43 -1.97"}}, "clean_surface": {"work_function_eV": {"r²SCAN+rVV10": 5.08, "PBEsol": 5.06, "RPBE": 4.82}}, "free_atom": {"moment_muB": {"r²SCAN+rVV10": 3.0, "PBEsol": 3.0, "RPBE": 3.0}}, "notes_on_the_results": {"doubts": ["For the saddle of the descent by exchange, the program warned in r²SCAN+rVV10 that it couldn't confirm the electronic state as the lowest."]}, "run_times": ["r²SCAN+rVV10 relaxation of a bulk metal in the DFT code (1 atoms): 12 s on 8 vCPUs (AMD EPYC).", "r²SCAN+rVV10 relaxation of a clean slab (96 atoms): 5,924 s on 16 vCPUs (Intel Xeon).", "search for sites and paths on the learned potential PET-MAD-S v1.6.0 (97 atoms): 442 s on 8 vCPUs (Intel Xeon).", "r²SCAN+rVV10 single points that steer the search in the DFT code, 9 runs (97 atoms): 233 to 2,022 s each on 16 vCPUs (AMD EPYC, Intel Xeon).", "search for sites and paths on the learned potential PET-MAD-S v1.6.0, corrected to the DFT points so far, 5 runs (97 atoms): 440 to 739 s each on 8 vCPUs (AMD EPYC, Intel Xeon).", "r²SCAN+rVV10 points that settle a minimum, and its search for lower states, in the DFT code, 3 runs (97 atoms): 2,095 to 2,761 s each on 16 vCPUs (AMD EPYC).", "r²SCAN+rVV10 points that settle a saddle, and its search for lower states, in the DFT code, 6 runs (97 atoms): 101 to 171 s each on one H100.", "r²SCAN+rVV10 single point of a clean slab, with the search for lower states, in the DFT code (96 atoms): 3,637 s on 16 vCPUs (Intel Xeon).", "r²SCAN+rVV10 states of a free atom in the DFT code (1 atoms): 242 s on 8 vCPUs (AMD EPYC).", "r²SCAN+rVV10 single points for the adatom's vibrations in the DFT code, 3 runs (97 atoms): 1,453 to 5,495 s each on 16 vCPUs (AMD EPYC 9755, Intel Xeon).", "r²SCAN+rVV10 single points for the adatom's vibrations in the DFT code, 3 runs (97 atoms): 34 to 115 s each on one H100.", "PBEsol relaxation of a bulk metal in the DFT code (1 atoms): 8 s on 8 vCPUs (AMD EPYC).", "PBEsol relaxation of a clean slab, 2 runs (96 atoms): 103 to 570 s each on 16 vCPUs (AMD EPYC, Intel Xeon).", "PBEsol single point of a clean slab, with the search for lower states, in the DFT code (96 atoms): 1,312 s on 16 vCPUs (AMD EPYC 9755).", "PBEsol states of a free atom in the DFT code (1 atoms): 30 s on 8 vCPUs (AMD EPYC).", "PBEsol points that settle a minimum, and its search for lower states, in the DFT code, 3 runs (97 atoms): 605 to 1,211 s each on 16 vCPUs (AMD EPYC 9755, Intel Xeon).", "PBEsol points that settle a saddle, and its search for lower states, in the DFT code, 6 runs (97 atoms): 42 to 84 s each on one H100.", "RPBE relaxation of a bulk metal in the DFT code (1 atoms): 9 s on 8 vCPUs (AMD EPYC).", "RPBE relaxation of a clean slab, 2 runs (96 atoms): 158 to 1,106 s each on 16 vCPUs (Intel Xeon).", "RPBE single point of a clean slab, with the search for lower states, in the DFT code (96 atoms): 1,205 s on 16 vCPUs (AMD EPYC 9755).", "RPBE states of a free atom in the DFT code (1 atoms): 49 s on 8 vCPUs (AMD EPYC).", "RPBE points that settle a minimum, and its search for lower states, in the DFT code, 3 runs (97 atoms): 945 to 1,313 s each on 16 vCPUs (AMD EPYC, Intel Xeon).", "RPBE points that settle a saddle, and its search for lower states, in the DFT code, 6 runs (97 atoms): 49 to 68 s each on one H100."]}